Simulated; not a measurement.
{"formula": "YGaGe", "space_group": "P3m1", "property": "electric field gradients and quadrupole couplings", "method": {"name": "r²SCAN", "program": "dft", "known_error": "In our tests on 74 crystals, 83 quadrupole couplings of various elements lay typically 10% from the measured ones, and within 25% four times in five, though small ones can be far off."}, "notes": ["The gradients are for atoms at rest. Vzz is the tensor's principal value of largest size. A coupling is the size of eQVzz/h, for the isotope's tabulated quadrupole moment Q (Stone, IAEA, INDC(NDS)-0833, 2021)."], "caution": "Some of these results are doubtful; see the notes after them.", "values": {"sites": {"Y": {"Vzz_1e21_V_per_m2": 3.43, "asymmetry": 0.0}, "Ga": {"Vzz_1e21_V_per_m2": -1.35, "asymmetry": 0.0, "Vzz_axis": "along c", "isotope": "69Ga", "quadrupole_coupling_size_MHz": 5.57, "highest_NQR_line_MHz": 2.78}, "Ge": {"Vzz_1e21_V_per_m2": -1.35, "asymmetry": 0.0, "isotope": "73Ge", "quadrupole_coupling_size_MHz": 6.41, "highest_NQR_line_MHz": 1.07}}}, "structure": {"cell": {"a": 4.102, "c": 4.329}, "sites": [["Y", "1a", 0, 0, 0], ["Ga", "1b", "1/3", "2/3", 0.4035], ["Ge", "1c", "2/3", "1/3", 0.5804]], "relaxed_in": "r²SCAN", "starting_structure": "a calculated one from the Alexandria database"}, "ground_state": {"method": "r²SCAN", "program": "dft", "energy_above_hull_meV_per_atom": 5, "magnetic_order": "none"}, "notes_on_the_results": {"notes": ["By Löwdin's projections, Ga's p orbital along the axis of Vzz holds 0.85 electrons, and the two across it 0.72 each on average. These counts move charge from anions to cations, so they compare only between sites with like neighbours, and to about 0.03 electron. In our tests an imbalance of under 0.2 electron followed the gradient poorly.", "At Y and Ge, a coarser mesh of k-points may change the gradient by up to a quarter, or by 0.04 × 10²¹ V/m² where it is small."]}, "run_times": {"this_property": ["r²SCAN single point with electric field gradients (3 atoms, 18,000 k-points): 18 s on 16 vCPUs (AMD EPYC).", "r²SCAN single point with electric field gradients (3 atoms, 7,600 k-points): 35 s on 4 vCPUs (AMD EPYC).", "r²SCAN single point (3 atoms, 3,840 k-points): 33 s on 4 vCPUs (AMD EPYC).", "Together these used 9.3 vCPU-minutes."]}}